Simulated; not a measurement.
{"formula": "Sr5Cu2O8", "space_group": "I4/mmm", "property": "shifts of the vibrations at Γ with pressure", "method": {"name": "harmonic modes at Γ, from force constants by perturbation theory in r²SCAN, in cells with 2% less and more volume, with the shape and atoms relaxed", "program": "The DFT code, with our own scripts for the modes and their slopes", "known_error": "In our tests on 14 insulators without moments, half of 62 measured slopes, all under 10 cm⁻¹ per GPa, were met within 0.4, and nine in ten within 1.1."}, "notes": ["A Grüneisen parameter is −d ln ν/d ln V, and a slope is that times the frequency over the bulk modulus, both at zero pressure and 0 K.", "In our tests, two codes' Grüneisen parameters differed by up to 0.15 for lines above 170 cm⁻¹, and mostly by up to 0.4 for those from 90 to 150, and none under 90 was compared. For a line near 90 cm⁻¹ that pressure softens fast, they were −5.9 and −4.4.", "Polar modes are taken at their transverse frequencies.", "The remaining notes are on the crystal's structure and ground state.", "In our tests on oxides and fluorides of Cu or Ag that is beyond divalent, the gap in r²SCAN was typically 45 to 65% narrower than HSE06's, which may itself be too wide."], "structure": {"cell": {"a": 8.067, "c": 6.519}, "sites": [["Sr", "2a", 0, 0, 0], ["Sr", "8h", 0.2761, 0.2761, 0], ["Cu", "4d", 0, 0.5, 0.25], ["O", "16n", 0, 0.2689, 0.2344]], "relaxed_in": "r²SCAN", "starting_structure": "a calculated one, made by putting other elements into a structure from the Materials Project or the Crystallography Open Database and relaxing it with the learned potential PET-OMat"}, "values": {"highest_mode_slope_cm-1_per_GPa": 5.1, "highest_mode_gruneisen_parameter": 0.94, "least_gruneisen_parameter_of_modes_from_50_cm-1": 0.2, "modes": [{"frequency_cm-1": 86, "symmetry": "A2u", "allowed_in": "infrared", "gruneisen_parameter": 5.0, "slope_cm-1_per_GPa": 4.0, "kinetic_energy_and_motion": "Sr 97%"}, {"frequency_cm-1": 93, "symmetry": "B1u", "allowed_in": "neither Raman nor infrared", "gruneisen_parameter": 3.9, "slope_cm-1_per_GPa": 3.4, "kinetic_energy_and_motion": "Sr 97%"}, {"frequency_cm-1": 100, "symmetry": "A2g", "allowed_in": "neither Raman nor infrared", "gruneisen_parameter": 3.7, "slope_cm-1_per_GPa": 3.5, "kinetic_energy_and_motion": "Sr 95%"}, {"frequency_cm-1": 104, "symmetry": "Eu", "allowed_in": "infrared", "gruneisen_parameter": 3.4, "slope_cm-1_per_GPa": 3.3, "kinetic_energy_and_motion": "Sr 88%"}, {"frequency_cm-1": 119, "symmetry": "B1g", "allowed_in": "Raman", "gruneisen_parameter": 0.2, "slope_cm-1_per_GPa": 0.2, "kinetic_energy_and_motion": "Sr 61%, Cu 34%"}, {"frequency_cm-1": 127, "symmetry": "B2g", "allowed_in": "Raman", "gruneisen_parameter": 1.6, "slope_cm-1_per_GPa": 1.9, "kinetic_energy_and_motion": "Sr 100%"}, {"frequency_cm-1": 164, "symmetry": "Eg", "allowed_in": "Raman", "gruneisen_parameter": 0.6, "slope_cm-1_per_GPa": 1.0, "kinetic_energy_and_motion": "Sr 39%, Cu 35%, O 25%"}, {"frequency_cm-1": 166, "symmetry": "A1g", "allowed_in": "Raman", "gruneisen_parameter": 0.8, "slope_cm-1_per_GPa": 1.2, "kinetic_energy_and_motion": "Sr 99%"}, {"frequency_cm-1": 167, "symmetry": "A2u", "allowed_in": "infrared", "gruneisen_parameter": 2.2, "slope_cm-1_per_GPa": 3.5, "kinetic_energy_and_motion": "Cu 51%, Sr 37%; shifts CuO₄ groups"}, {"frequency_cm-1": 186, "symmetry": "Eu", "allowed_in": "infrared", "gruneisen_parameter": 1.15, "slope_cm-1_per_GPa": 2.0, "kinetic_energy_and_motion": "Sr 85%"}, {"frequency_cm-1": 192, "symmetry": "B1g", "allowed_in": "Raman", "gruneisen_parameter": 1.84, "slope_cm-1_per_GPa": 3.3, "kinetic_energy_and_motion": "Cu 53%, Sr 39%"}, {"frequency_cm-1": 201, "symmetry": "Eg", "allowed_in": "Raman", "gruneisen_parameter": 2.24, "slope_cm-1_per_GPa": 4.2, "kinetic_energy_and_motion": "Sr 39%, O 36%, Cu 25%"}, {"frequency_cm-1": 202, "symmetry": "Eu", "allowed_in": "infrared", "gruneisen_parameter": 2.02, "slope_cm-1_per_GPa": 3.8, "kinetic_energy_and_motion": "Sr 60%, O 21%, Cu 18%"}, {"frequency_cm-1": 237, "symmetry": "B2u", "allowed_in": "neither Raman nor infrared", "gruneisen_parameter": 2.1, "slope_cm-1_per_GPa": 4.7, "kinetic_energy_and_motion": "O 100%; bends CuO₄ groups"}, {"frequency_cm-1": 246, "symmetry": "Eg", "allowed_in": "Raman", "gruneisen_parameter": 2.04, "slope_cm-1_per_GPa": 4.7, "kinetic_energy_and_motion": "O 78%, Sr 21%; turns CuO₄ groups"}, {"frequency_cm-1": 265, "symmetry": "A2g", "allowed_in": "neither Raman nor infrared", "gruneisen_parameter": 2.48, "slope_cm-1_per_GPa": 6.2, "kinetic_energy_and_motion": "O 95%; turns CuO₄ groups"}, {"frequency_cm-1": 305, "symmetry": "B1u", "allowed_in": "neither Raman nor infrared", "gruneisen_parameter": 2.11, "slope_cm-1_per_GPa": 6.1, "kinetic_energy_and_motion": "O 97%; turns CuO₄ groups"}, {"frequency_cm-1": 324, "symmetry": "A2u", "allowed_in": "infrared", "gruneisen_parameter": 0.87, "slope_cm-1_per_GPa": 2.7, "kinetic_energy_and_motion": "O 68%, Cu 29%; bends CuO₄ groups"}, {"frequency_cm-1": 354, "symmetry": "A1g", "allowed_in": "Raman", "gruneisen_parameter": 1.42, "slope_cm-1_per_GPa": 4.7, "kinetic_energy_and_motion": "O 99%; bends CuO₄ groups"}, {"frequency_cm-1": 373, "symmetry": "Eu", "allowed_in": "infrared", "gruneisen_parameter": 1.31, "slope_cm-1_per_GPa": 4.6, "kinetic_energy_and_motion": "O 99%; turns CuO₄ groups"}, {"frequency_cm-1": 386, "symmetry": "B1g", "allowed_in": "Raman", "gruneisen_parameter": 0.92, "slope_cm-1_per_GPa": 3.3, "kinetic_energy_and_motion": "O 87%; bends CuO₄ groups"}, {"frequency_cm-1": 388, "symmetry": "Eg", "allowed_in": "Raman", "gruneisen_parameter": 1.09, "slope_cm-1_per_GPa": 4.0, "kinetic_energy_and_motion": "O 94%; bends CuO₄ groups"}, {"frequency_cm-1": 403, "symmetry": "Eu", "allowed_in": "infrared", "gruneisen_parameter": 1.02, "slope_cm-1_per_GPa": 3.9, "kinetic_energy_and_motion": "O 87%; bends CuO₄ groups"}, {"frequency_cm-1": 422, "symmetry": "A1u", "allowed_in": "neither Raman nor infrared", "gruneisen_parameter": 1.12, "slope_cm-1_per_GPa": 4.4, "kinetic_energy_and_motion": "O 100%; bends CuO₄ groups"}, {"frequency_cm-1": 426, "symmetry": "B1g", "allowed_in": "Raman", "gruneisen_parameter": 1.27, "slope_cm-1_per_GPa": 5.1, "kinetic_energy_and_motion": "O 100%; stretches Cu–O antisymmetrically"}, {"frequency_cm-1": 472, "symmetry": "A2u", "allowed_in": "infrared", "gruneisen_parameter": 1.12, "slope_cm-1_per_GPa": 5.0, "kinetic_energy_and_motion": "O 100%; stretches Cu–O antisymmetrically"}, {"frequency_cm-1": 503, "symmetry": "B2g", "allowed_in": "Raman", "gruneisen_parameter": 1.0, "slope_cm-1_per_GPa": 4.7, "kinetic_energy_and_motion": "O 100%; bends CuO₄ groups"}, {"frequency_cm-1": 517, "symmetry": "B2u", "allowed_in": "neither Raman nor infrared", "gruneisen_parameter": 0.98, "slope_cm-1_per_GPa": 4.8, "kinetic_energy_and_motion": "O 100%; stretches Cu–O symmetrically"}, {"frequency_cm-1": 520, "symmetry": "Eg", "allowed_in": "Raman", "gruneisen_parameter": 1.13, "slope_cm-1_per_GPa": 5.5, "kinetic_energy_and_motion": "O 66%, Cu 34%; stretches Cu–O antisymmetrically"}, {"frequency_cm-1": 536, "symmetry": "Eu", "allowed_in": "infrared", "gruneisen_parameter": 1.07, "slope_cm-1_per_GPa": 5.4, "kinetic_energy_and_motion": "O 67%, Cu 33%; stretches Cu–O antisymmetrically"}, {"frequency_cm-1": 576, "symmetry": "A1g", "allowed_in": "Raman", "gruneisen_parameter": 0.94, "slope_cm-1_per_GPa": 5.1, "kinetic_energy_and_motion": "O 100%; stretches Cu–O symmetrically"}], "bulk_modulus_GPa": 106, "percent_change_of_axes_for_1_percent_of_volume": {"a": 0.31, "c": 0.37}}, "ground_state": {"method": "r²SCAN", "program": "dft", "energy_above_hull_meV_per_atom": 36, "magnetic_order": "none"}, "notes_on_the_results": {"notes": ["A separate calculation of its harmonic spectrum, by frozen waves, found no imaginary mode at its own wavevectors."]}, "run_times": {"this_property": ["r²SCAN relaxation in a fixed cell, 5 runs (15 atoms, 192 k-points): from 7 s (1 step) to 10 s (3 steps) on 16 vCPUs (AMD EPYC), summing to 41 s.", "r²SCAN DFPT Γ-point phonons with their ground state, 3 runs (15 atoms, 96 k-points): 21 to 29 s each on 16 vCPUs (AMD EPYC), summing to 75 s.", "Together these used 31 vCPU-minutes."]}}